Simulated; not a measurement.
{"formula": "PrRuO3", "space_group": "Pnma", "property": "altermagnetism and spin splitting", "method": {"name": "r²SCAN", "program": "our DFT code", "known_error": "Its classing of a given order agreed with a second analysis for all 137 antiferromagnets in our tests, and r²SCAN overstated the largest splitting by 40% in the one metal that we set against photoemission (Yang et al., arXiv:2405.12575)."}, "notes": ["These values belong to the calculated collinear order, which may well not be the real one, and another order would have others.", "In the calculated order, spins are opposed in all of the Ru–Ru pairs at 3.87 Å and in none at 4.02 Å. The real crystal's pattern can be another.", "The class leaves out the moments of the 4f electrons that are held in the core, and so holds only while those have no order of their own.", "The remaining notes are on the crystal's structure and ground state.", "Pr is calculated as trivalent, with its 4f electrons held in the core, so their moment and levels are left out. Its PAW file is pslibrary's, regenerated with an added f projector that was set by agreement with VASP.", "Pr's filled 4f level can really lie above the anions' bands, and narrow the gap greatly.", "r²SCAN can choose the wrong magnetic order, or give one to a crystal that really has none."], "caution": "The crystal's structure or ground state is in some doubt; see the notes after the results.", "structure": {"cell": {"a": 6.017, "b": 7.743, "c": 5.332}, "sites": [["Pr", "4c", 0.0731, 0.25, 0.4723], ["Ru", "4a", 0, 0, 0], ["O", "4c", 0.4589, 0.25, 0.6011], ["O", "8d", 0.1953, 0.5472, 0.688]], "relaxed_in": "r²SCAN", "starting_structure": "a calculated one from the Materials Project"}, "values": {"is_altermagnet_without_4f_moments": true, "largest_spin_moment_within_a_sphere_without_4f_moments_μB": 0.57, "wave_type": "d", "mean_splitting_in_the_top_1_eV_of_filled_states_eV": 0.014, "mean_splitting_in_the_bottom_1_eV_of_empty_states_eV": 0.006, "largest_splitting_in_those_filled_states_eV": 0.118, "is_clearly_below_other_sorts_of_order": false, "best_other_order_less_best_altermagnet_meV_per_magnetic_atom": null}, "ground_state": {"method": "r²SCAN", "program": "our DFT code", "energy_above_hull_meV_per_atom": 49, "magnetic_order_without_4f_moments": "antiferromagnetic"}, "notes_on_the_results": {"notes": ["It is an altermagnet, of d-wave type. No translation or inversion takes one spin's atoms to the other's, but a twofold screw rotation does. So the two spins' bands are split, with a sign that changes across two surfaces through Γ. Of the orders that were searched, the best that isn't an altermagnet came out no higher than it. That compares the best order of each sort on the structure and k-points of the search's rougher runs, and so leaves out what each gains by relaxing. An order that alternates from cell to cell is no altermagnet. For each of the 7 distinct ways to double the cell, the one that is most like this order was also run, with no atom moved from this order's own relaxed structure. The lowest of those, which alternates across the (100) planes, lies 2.3 meV per Ru higher.", "The splittings leave out spin–orbit coupling, and are between each band and the same band of the other spin at its k-point. A mean splitting is over a mesh of 1,009 k-points that is skewed to keep off the planes where symmetry allows no splitting. The largest splitting found in the top 1 eV of the filled states is 0.12 eV, between −0.59 and −0.47 eV from the valence top, at a point near k = (0.11, 0.32, 0.19). Bands are paired in order of energy, which understates a splitting where they cross. Here k is in the reciprocal axes of the conventional cell.", "The remaining notes are on the crystal's structure and ground state.", "Against the structure on which the magnetic orders were first compared, the lowest one's relaxation shifts atoms by up to 0.06 Å.", "Without a U, the gap in r²SCAN of a compound with moments on an open d shell can be several times too narrow.", "The ground state leaves out spin–orbit coupling, which is strong on Ru, and can change or remove the moments, and with them the order and any gap."]}, "run_times": {"this_property": ["Our DFT code, r²SCAN single point with band energies (20 atoms, 192 k-points, bands at 504 k-points, spin-polarised): 56 s on 16 vCPUs (AMD EPYC).", "Our DFT code, r²SCAN single point, 8 runs (spin-polarised): from 14 s (20 atoms, 96 k-points) to 60 s (40 atoms, 48 k-points) on 16 vCPUs (AMD EPYC), summing to 5.4 min.", "Together these used 1.7 vCPU-hours."]}}